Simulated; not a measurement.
{"formula": "BaMnO3", "space_group": "P6_3mc", "property": "relaxed structure and ground state", "method": {"name": "LAK", "program": "VASP 6.6.1", "in_general": "The crystal is relaxed with density functional theory in VASP, a plane-wave PAW code, using LAK, a meta-GGA functional, with spin. DFT starts from a learned potential's guess (PET-MAD or PET-OMat) where that lies near the starting structure, and from the starting structure too where the guess goes far. A few collinear magnetic orders are tried wherever a moment survives, and the relaxation keeps the starting symmetry unless such an order lowers it. All this is at 0 K, for perfectly ordered crystals, without zero-point energy, spin–orbit coupling, a Hubbard U or long-range dispersion forces. VASP gives the energies, forces and stresses, and our own optimiser moves the atoms and the cell, with the stress corrected for the finite cutoff."}, "caution": "Some of these results are doubtful; see the notes after them.", "structure": {"cell": {"a": 5.774, "c": 4.864}, "sites": [["Ba", "2b", "1/3", "2/3", 0], ["Mn", "2a", 0, 0, 0.2444], ["O", "6c", 0.1477, 0.8523, 0.4944]], "relaxed_in": "LAK", "starting_structure": "a calculated one from the Materials Project", "before_relaxation": {"space_group": "P6_3mc", "cell": {"a": 5.721, "c": 4.882}, "sites": [["Ba", "2b", "1/3", "2/3", 0], ["Mn", "2a", 0, 0, 0.2344], ["O", "6c", 0.1477, 0.8523, 0.4842]]}}, "values": {"volume_Å3_per_atom": 14.04, "density_g_per_cm3": 5.68, "formation_energy_eV_per_atom": -2.607, "band_gap_eV": 2.89, "least_direct_gap_eV": 2.89, "magnetic_order": "antiferromagnetic", "net_spin_moment_μB_per_formula_unit": 0.0, "largest_atomic_spin_moment_μB": 2.5}, "measured": ["Measured at an unlisted temperature, in space group P6_3/mmc: a = 5.699 Å and c = 4.815 Å (Cussen and Battle, Chemistry of Materials 12, 831, 2000; COD 4002228). The relaxed volume is 3.7% larger. The relaxed crystal is less symmetric than the measured one: its cell's shape differs by strains of up to 0.2%, and its atoms are displaced by up to 0.02 Å."], "notes_on_the_results": {"notes": ["Relaxed BaMnO₃: space group P6_3mc, which is within 0.1 Å of space group P6_3/mmc, 10 atoms in the primitive cell, 14.04 Å³ per atom, 5.68 g/cm³", "Neighbours: Ba has 12 O (6 at 2.89, 3 at 3.04 and 3 at 3.08 Å) [BaO₁₂ anticuboctahedron]. Mn has 6 O at 1.91 Å [MnO₆ octahedron, angles 84 to 96°]. O has 2 Mn at 1.91 Å (79° apart) and 4 Ba (2 at 2.89, 1 at 3.04 and 1 at 3.08 Å). The shortest Mn–Mn distance is 2.43 Å and Ba–Mn 3.54 Å.", "DFT ends in this structure both from the starting structure and from a learned potential's guess.", "Formation energy: −2.607 eV per atom, from bcc Ba (space group Im-3m), antiferromagnetic δ-Mn (space group Im-3m, not its usual form) and O₂ molecules.", "Magnetism: antiferromagnetic, with no net moment. Spins are opposed in all of the Mn–Mn pairs at 2.43 Å. The spins form alternating (001) layers, 2.4 Å apart. The moments within atomic spheres, whose radii are about 0.4 of each atom's shortest bond and so grow with it, are Mn ±2.50 μB.", "This is the lowest state found from seven collinear starts. On the structure relaxed from parallel spins, rougher runs with fewer k-points give the states these energies in meV per Mn, by the share of Mn–Mn pairs that are opposed: all at 2.46 Å and 2/3 at 5.77 Å, −113; this order (all at 2.46 Å and none at 5.77 Å), −113; half at 2.46 Å and 2/3 at 5.77 Å, −57; half at 2.46 Å and none at 5.77 Å, −57; parallel, 0. With each relaxed and with the full k-points, this state lies 119 meV per Mn below parallel spins. The order that is lowest in the list has no final run to set against this one, so the pattern of the opposed spins is in doubt. The list leaves out further states, from −0.6 up.", "Band gap (LAK): 2.89 eV, direct, at Γ."], "on_the_method": {"caveats": ["The order that is lowest in the list has no final run to set against this one, so the pattern of the opposed spins is in doubt."]}}, "run_times": {"this_calculation": ["The learned potential PET-OMat, first guess at the structure, which DFT may not use (10 atoms): 10 s on 4 vCPUs (Intel Xeon).", "VASP, LAK single point, 10 runs (light settings): from 85 s (10 atoms, 36 k-points) to 16 min (20 atoms, 32 k-points, spin-polarised) on 4 vCPUs (AMD EPYC), summing to 60 min.", "The learned potential PET-OMat, finite-difference Hessian to precondition DFT's relaxation, 7 runs: from 7 s (10 atoms) to 9 s (20 atoms) on 4 vCPUs (Intel Xeon), summing to 59 s.", "VASP, LAK relaxation, 6 runs (spin-polarised): from 4.7 min (10 atoms, 4×4×4 k-mesh, 3 steps) to 22 min (20 atoms, 24 k-points, 5 steps) on 16 vCPUs, summing to 61 min.", "VASP, LAK relaxation (10 atoms, 36 k-points, spin-polarised, 3 steps): 7.9 min on 4 vCPUs (AMD EPYC).", "VASP, LAK single point with band energies (10 atoms, 150 k-points, bands at 91 k-points, spin-polarised): 5.3 min on 16 vCPUs (Intel Xeon).", "Together these used 22 vCPU-hours."]}}